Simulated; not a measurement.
{"formula": "CsRbP3", "space_group": "Fmmm", "property": "effective masses", "method": {"name": "r²SCAN+rVV10 without spin–orbit coupling or phonons, as the bare bands' conductivity masses, averaged over each edge's carriers at 300 K", "program": "The DFT code and BoltzTraP2 26.3.1", "known_error": "In our tests against HSE06 with spin–orbit coupling, r²SCAN's mean masses were 8% off for the electrons of 12 semiconductors and 13% off for the holes of nine, which were mostly too light."}, "notes": ["A carrier's mass is the harmonic mean over directions.", "The distance to the next band is the least at one k-point, among the states within 0.1 eV of the edge.", "Coordinates of k are in the reciprocal axes of the conventional cell."], "caution": "Some of these results are doubtful; see the notes after them.", "structure": {"cell": {"a": 8.844, "b": 9.797, "c": 15.369}, "sites": [["Cs", "8f", 0.25, 0.25, 0.25], ["Rb", "8h", 0, 0.224, 0], ["P", "8i", 0, 0, 0.3598], ["P", "16n", 0.2108, 0, 0.4299]], "relaxed_in": "r²SCAN+rVV10", "starting_structure": "a calculated one, made by putting other elements into a structure from the Materials Project or the Crystallography Open Database and relaxing it with the learned potential PET-OMat"}, "values": {"electron_mass_mₑ": 0.68, "electron_masses_by_direction_mₑ": {"along c": 0.38, "along b": 0.75, "along a": 2.4}, "electron_density_of_states_mass_mₑ": 1.2, "effective_density_of_conduction_states_at_300_K_per_cm3": 3.3e+19, "conduction_bottom_at": "zone-boundary point k = (0, 1, 0)", "distance_to_the_next_conduction_band_eV": 0.27, "hole_mass_mₑ": 0.84, "hole_masses_by_direction_mₑ": {"along b": 0.53, "along c": 0.99, "along a": 1.4}, "hole_density_of_states_mass_mₑ": 0.86, "effective_density_of_valence_states_at_300_K_per_cm3": 2e+19, "valence_top_at": "zone-boundary point k = (0, 1, 0)", "distance_to_the_next_valence_band_eV": 0.62}, "ground_state": {"method": "r²SCAN+rVV10", "program": "dft", "energy_above_hull_meV_per_atom": 2, "magnetic_order": "none"}, "notes_on_the_results": {"notes": ["HSE06 puts the conduction bottom at zone-boundary point k = (1, 0, 0), so the electrons' masses may differ from these.", "The remaining notes are on the crystal's structure and ground state.", "At its size, the gap in r²SCAN+rVV10 is typically 20 to 40% too narrow, by our tests, and can be under half the real one."]}, "run_times": {"this_property": ["r²SCAN+rVV10 single point with band energies, 5 runs (10 atoms, 75 k-points): from 7 s (bands at 40 k-points) to 15 s (bands at 320 k-points) on 16 vCPUs (AMD EPYC), summing to 51 s.", "r²SCAN+rVV10 single point with band energies (10 atoms, 75 k-points, bands at 1 k-point): 10 s on 4 vCPUs (Intel Xeon).", "BoltzTraP2, band interpolation and Boltzmann transport (10 atoms, 4 bands, 509 irreducible k-points): 4 s on 4 vCPUs (Intel Xeon).", "Together these used 15 vCPU-minutes."]}}